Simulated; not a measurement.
{"formula": "ZnGa2Se4", "space_group": "P-42m", "property": "Seebeck coefficient against doping and temperature", "of": {"carriers": "holes"}, "method": {"name": "Boltzmann equation at a constant relaxation time, on r²SCAN's bands with spin–orbit coupling", "program": "The DFT code and BoltzTraP2 26.3.1", "known_error": "In our only tests with gaps over 1 eV in r²SCAN, on three oxides and TiCoSb, whose gaps reach 2.2 eV, it fell short of all 14 measured coefficients, typically by a third."}, "notes": ["BoltzTraP2 interpolated the bands from 192 k-points that symmetry leaves distinct, and misses further points near the edges by about 1 meV.", "Each mass is that of one parabolic band with as many holes and the same conductivity or Seebeck coefficient.", "The values without an axis are for grains of all orientations side by side.", "While one sign of carrier conducts, the coefficient depends on how the relaxation time changes with energy, and not on its length. The second set of values has scattering in proportion to the density of states, which in doped crystals missed measurements by more, nearly always falling short, and sometimes had the wrong sign.", "Doping only moves the Fermi level in the static crystal's bands, which is crude at 10²¹ per cm³. Phonon drag and polarons are left out, and whether the crystal can be so doped or so heated isn't calculated.", "The remaining notes are on the crystal's structure and ground state.", "The gap in r²SCAN is typically 20 to 30% too narrow, by our tests."], "caution": "Some of these results are doubtful; see the notes after them.", "values": {"net_doping_per_cm3": [1e+18, 1e+19, 1e+20, 1e+21], "seebeck_coefficient_microvolt_per_K": {"300 K": [539, 349, 190, 72], "600 K": [680, 483, 292, 134], "900 K": [749, 551, 355, 177]}, "seebeck_coefficient_with_scattering_by_density_of_states_microvolt_per_K": {"300 K": [392, 208, 95, 25], "600 K": [553, 358, 184, 61], "900 K": [637, 442, 252, 99]}, "seebeck_coefficient_by_axis_microvolt_per_K": {"a": {"300 K": [536, 347, 191, 74], "600 K": [683, 486, 296, 138], "900 K": [753, 555, 360, 181]}, "c": {"300 K": [548, 355, 186, 64], "600 K": [670, 473, 281, 121], "900 K": [735, 537, 342, 165]}}, "conductivity_over_relaxation_time_1e18_per_ohm_m_s": {"300 K": [0.032, 0.31, 3.0, 29], "600 K": [0.029, 0.29, 2.9, 27], "900 K": [0.027, 0.27, 2.6, 25]}, "conductivity_over_relaxation_time_by_axis_1e18_per_ohm_m_s": {"a": {"300 K": [0.035, 0.34, 3.3, 32], "600 K": [0.032, 0.32, 3.2, 31], "900 K": [0.03, 0.3, 3.0, 28]}, "c": {"300 K": [0.025, 0.25, 2.5, 22], "600 K": [0.023, 0.23, 2.2, 19], "900 K": [0.02, 0.2, 1.9, 17]}}, "undoped_seebeck_coefficient_microvolt_per_K": {"900 K": -588}, "undoped_seebeck_coefficient_with_scattering_by_density_of_states_microvolt_per_K": {"900 K": -859}, "undoped_seebeck_coefficient_by_axis_microvolt_per_K": {"a": {"900 K": -555}, "c": {"900 K": -664}}, "undoped_conductivity_over_relaxation_time_1e18_per_ohm_m_s": {"900 K": 0.00037}, "undoped_conductivity_over_relaxation_time_by_axis_1e18_per_ohm_m_s": {"a": {"900 K": 0.00038}, "c": {"900 K": 0.00034}}, "undoped_carriers_of_each_sign_per_cm3": {"900 K": 2300000000000000.0}, "fermi_level_below_the_valence_band_top_eV": {"300 K": [-0.08, -0.02, 0.06, 0.2], "600 K": [-0.24, -0.12, 0.0, 0.18], "900 K": [-0.44, -0.26, -0.08, 0.14]}, "conductivity_mass_in_electron_masses": {"300 K": [0.89, 0.91, 0.94, 0.98], "600 K": [0.97, 0.97, 0.98, 1.0], "900 K": [1.1, 1.1, 1.1, 1.1]}, "seebeck_mass_in_electron_masses": {"300 K": [1.4, 1.5, 1.9, 2.5], "600 K": [2.1, 2.1, 2.2, 2.6], "900 K": [2.4, 2.4, 2.4, 2.6]}, "highest_power_factor_over_relaxation_time_1e10_W_per_m_K2_s": {"300 K": 15, "600 K": 48, "900 K": 77}, "doping_at_that_power_factor_per_cm3": {"300 K": 1e+21, "600 K": 1e+21, "900 K": 1e+21}, "seebeck_coefficient_at_that_power_factor_microvolt_per_K": {"300 K": 72, "600 K": 134, "900 K": 177}, "with_a_coefficient_of_at_least_100_microvolt_per_K": {"highest_power_factor_over_relaxation_time_1e10_W_per_m_K2_s": {"300 K": 14}, "doping_at_that_power_factor_per_cm3": {"300 K": 5e+20}, "seebeck_coefficient_at_that_power_factor_microvolt_per_K": {"300 K": 100}}, "gap_of_these_bands_eV": 1.57}, "structure": {"cell": {"a": 5.463, "c": 5.635}, "sites": [["Zn", "1a", 0, 0, 0], ["Ga", "2f", 0.5, 0, 0.5], ["Se", "4n", 0.2659, 0.2659, 0.2394]], "relaxed_in": "r²SCAN", "starting_structure": "a calculated one from the Alexandria database"}, "ground_state": {"method": "r²SCAN", "program": "dft", "energy_above_hull_meV_per_atom": 9, "magnetic_order": "none"}, "notes_on_the_results": {"notes": ["The bands have a gap of 1.57 eV, against a gap of 1.68 eV without spin–orbit coupling.", "Within 0.3 eV of their top, the valence bands have maxima at Γ (one valley), at Γ (one valley, 0.07 eV lower) and at M (one valley, 0.28 eV lower). Valleys with a barrier of under 15 meV between them count as one.", "The undoped values hang on the gap, and the coefficient above all on the assumption that electrons and holes have the same relaxation time. At 900 K they hold only for a perfect crystal, since a real one's defects can outnumber so few carriers. At 900 K the coefficient can be tens of μV/K off, since the sums count no state over 18 kT from the Fermi level. At 300 and 600 K the gap is too wide for the sums to give them.", "The highest power factor is sought among the dopings of 10¹⁷ to 10²¹ per cm³ that give the coefficient the carriers' own sign, and leave the Fermi level within 0.5 eV of the gap. At 300, 600 and 900 K it is still rising at one of those limits. At 300 K its coefficient is under 100 μV/K in size, so the carriers' own conduction of heat would leave a poor thermoelectric.", "The remaining notes are on the crystal's structure and ground state.", "The crystal lies 9 meV per atom above another structure of this formula, one from the Materials Project in space group I-4."]}, "run_times": {"this_property": ["r²SCAN+SOC single point with band energies, 3 runs (7 atoms, 54 k-points): from 19 s (bands at 36 k-points) to 44 s (bands at 117 k-points) on 16 vCPUs (Intel Xeon), summing to 86 s.", "r²SCAN+SOC single point with band energies (7 atoms, 54 k-points, bands at 3 k-points): 12 s on 4 vCPUs (AMD EPYC).", "BoltzTraP2, band interpolation and Boltzmann transport (7 atoms, 12 bands, 192 irreducible k-points): 10 s on 4 vCPUs (AMD EPYC).", "BoltzTraP2, band interpolation and search for valleys (7 atoms, 12 bands, 192 irreducible k-points): 9 s on 4 vCPUs (AMD EPYC).", "Together these used 25 vCPU-minutes."]}}